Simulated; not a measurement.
{"formula": "Rb4ICl3", "space_group": "I4/mmm", "property": "effective masses", "method": {"name": "r²SCAN+rVV10 without spin–orbit coupling or phonons, as the bare bands' conductivity masses, averaged over each edge's carriers at 300 K", "program": "The DFT code and BoltzTraP2 26.3.1", "known_error": "In our tests against HSE06 with spin–orbit coupling, r²SCAN's mean masses were 8% off for the electrons of 12 semiconductors and 13% off for the holes of nine, which were mostly too light."}, "notes": ["A carrier's mass is the harmonic mean over directions.", "The distance to the next band is the least at one k-point, among the states within 0.1 eV of the edge.", "Spin–orbit coupling on its heavy atoms can change the masses markedly.", "Spin–orbit coupling splits a degenerate valence top, and can make the holes' density-of-states mass lighter.", "Values are capped at 50 mₑ. A heavier mass is only rough, and the interpolation's noise can make it far too light.", "Coordinates of k are in the reciprocal axes of the conventional cell.", "The remaining notes are on the crystal's structure and ground state.", "The gap of a halide in r²SCAN+rVV10 is typically 25 to 35% too narrow, by our tests.", "With spin–orbit coupling a gap in r²SCAN+rVV10 is usually too narrow, so it needn't be nearer the real one than the gap without."], "values": {"electron_mass_mₑ": 0.41, "electron_masses_by_direction_mₑ": {"in the ab plane": 0.41, "along c": 0.42}, "electron_density_of_states_mass_mₑ": 0.41, "effective_density_of_conduction_states_at_300_K_per_cm3": 6.5e+18, "conduction_bottom_at": "Γ", "distance_to_the_next_conduction_band_eV": 0.84, "hole_mass_mₑ": 1.9, "hole_masses_by_direction_mₑ": {"in the ab plane": 1.3, "along c": "over 50"}, "hole_density_of_states_mass_mₑ": 7.2, "effective_density_of_valence_states_at_300_K_per_cm3": 4.8e+20, "valence_top_at": "zone-boundary point k = (0, 0, 1)", "distance_to_the_next_valence_band_eV": 0.0}, "structure": {"cell": {"a": 6.804, "c": 13.472}, "sites": [["Rb", "4c", 0, 0.5, 0], ["Rb", "4e", 0, 0, 0.2642], ["I", "2a", 0, 0, 0], ["Cl", "2b", 0, 0, 0.5], ["Cl", "4d", 0, 0.5, 0.25]], "relaxed_in": "r²SCAN+rVV10", "starting_structure": "a calculated one from the Alexandria database"}, "ground_state": {"method": "r²SCAN+rVV10", "program": "dft", "energy_above_hull_meV_per_atom": 39, "magnetic_order": "none"}, "notes_on_the_results": {"notes": ["Holes, whose edge lies at the zone-boundary point k = (0, 0, 1): 1.30 mₑ in the ab plane and 120 along c, with a harmonic mean of 1.94. Their density-of-states mass, with all bands and valleys, is 7.19 mₑ. Two bands meet at the edge, to within 5 meV."]}, "run_times": {"this_property": ["r²SCAN+rVV10 single point with band energies, 3 runs (8 atoms, 32 k-points): from 10 s (bands at 1 k-point) to 24 s (bands at 39 k-points) on 4 vCPUs (Intel Xeon), summing to 51 s.", "r²SCAN+rVV10 single point with band energies, 4 runs (8 atoms, 32 k-points): from 10 s (bands at 148 k-points) to 13 s (bands at 320 k-points) on 16 vCPUs (Intel Xeon), summing to 46 s.", "BoltzTraP2, band interpolation and Boltzmann transport (8 atoms, 4 bands, 429 irreducible k-points): 8 s on 4 vCPUs (AMD EPYC).", "Together these used 16 vCPU-minutes."]}}